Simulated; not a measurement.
{"formula": "Sc2Ni2In", "space_group": "P4/mbm", "property": "pair of antisites", "of": {"defect": "In and Sc on each other's sites", "charge": 0}, "method": {"name": "r²SCAN supercell, relaxed in a fixed cell", "program": "dft", "known_error": "It wasn't checked against measurement; in our tests larger cells changed it by up to 0.52 eV, and may change it by more where the two atoms aren't neighbours or leave their sites."}, "notes": ["Two nearby atoms of unlike elements, from among In, Ni and Sc, were exchanged in a supercell of 60 atoms that repeats every 10.1 Å, and all atoms were relaxed in the fixed cell.", "The remaining notes are on the crystal's structure and ground state.", "A real form can lie above another if it is made at high pressure or temperature. DFT can also misrank two forms, as r²SCAN puts rutile above anatase, and hcp Co above bcc."], "caution": "The crystal's structure or ground state is in some doubt; see the notes after the results.", "structure": {"cell": {"a": 7.143, "c": 3.31}, "sites": [["Sc", "4g", 0.1706, 0.6706, 0], ["Ni", "4h", 0.3773, 0.8773, 0.5], ["In", "2b", 0, 0, 0.5]], "relaxed_in": "r²SCAN", "starting_structure": "a calculated one from the Materials Project"}, "values": {"energy_to_exchange_two_nearby_atoms_eV": 1.55}, "ground_state": {"method": "r²SCAN", "program": "dft", "energy_above_hull_meV_per_atom": 14, "magnetic_order": "none"}, "notes_on_the_results": {"notes": ["The cheapest pair that stays exchanged is In–Sc (3.12 Å), whose exchange takes 1.55 eV.", "The mean distance to the atoms that were nearest to each site goes from 3.03 to 3.06 Å with Sc on In's site (1 In, 7 Sc and 4 Ni, which end at 2.75 to 3.24 Å) and from 2.68 to 2.66 Å with In on Sc's site (6 Ni).", "A learned potential (PET-OMat) gave DFT its first guesses, and found no other low minimum by pushing the atoms around this pair, leaving aside any in which it goes back. Also relaxed: In–Ni (2.83 Å), 0.06 eV higher; Ni–Sc (5.39 Å), 1.75 eV higher; Ni–Sc (5.34 Å), 1.82 eV higher; Ni–Sc (5.40 Å), 1.85 eV higher; Ni–Sc (5.32 Å), 1.85 eV higher; Ni–Sc (4.86 Å), 2.08 eV higher. Part of that comparison is only on the relaxation's coarser k-points. Ni–Sc (2.69 Å) and Ni–Sc (2.66 Å) don't count, since on relaxing one of the two atoms goes back to its own site.", "The remaining notes are on the crystal's structure and ground state.", "Another structure of this formula, one built by analogy with a form of Lu₂Ni₂In, in space group Cmmm, lies 9 meV per atom below the crystal."]}, "run_times": {"this_property": ["The learned potential PET-OMat, relaxations of a supercell with an antisite pair, 2 runs (60 atoms): 31 s (4 defect positions) and 35 s (5 defect positions) on 16 vCPUs (AMD EPYC).", "r²SCAN relaxation in a fixed cell, 11 runs (60 atoms, 16 k-points): from 56 s (4 steps) to 3.1 min (13 steps) on 16 vCPUs (AMD EPYC), summing to 15 min.", "r²SCAN single point, 24 runs (60 atoms): from 1.7 min (16 k-points, spin-polarised) to 5.5 min (147 k-points) on 16 vCPUs (AMD EPYC), summing to 63 min.", "r²SCAN single point, 2 runs (10 atoms): 6 s (96 k-points) and 26 s (882 k-points) on 4 vCPUs.", "Together these used 21 vCPU-hours.", "Its runs, timed or not, include those on the perfect crystal."]}}